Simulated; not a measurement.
{"formula": "Ba6SbB3S12", "space_group": "P2_1/c", "property": "relaxed structure and ground state", "method": {"name": "vdW-DF3-opt2", "program": "VASP 6.6.1", "in_general": "The crystal is relaxed with density functional theory in VASP, a plane-wave PAW code, using vdW-DF3-opt2, a nonlocal van der Waals functional, with spin. DFT starts from a learned potential's guess (PET-MAD or PET-OMat) where that lies near the starting structure, and from the starting structure too where the guess goes far. A few collinear magnetic orders are tried wherever a moment survives, and the relaxation keeps the starting symmetry unless such an order lowers it. All this is at 0 K, for perfectly ordered crystals, without zero-point energy, spin–orbit coupling or a Hubbard U. VASP gives the energies, forces and stresses, and our own optimiser moves the atoms and the cell, with the stress corrected for the finite cutoff."}, "values": {"volume_Å3_per_atom": 24.98, "density_g_per_cm3": 4.12, "formation_energy_eV_per_atom": -1.519, "band_gap_eV": 2.46, "least_direct_gap_eV": 2.47, "magnetic_order": "none"}, "structure": {"cell": {"a": 12.834, "b": 21.002, "c": 8.321, "beta": 101.45}, "sites": [["Ba", "4e", 0.0124, 0.1588, 0.3722], ["Ba", "4e", 0.1092, 0.6319, 0.6594], ["Ba", "4e", 0.2644, 0.0826, 0.0614], ["Ba", "4e", 0.2703, 0.0133, 0.5515], ["Ba", "4e", 0.3673, 0.6377, 0.4062], ["Ba", "4e", 0.4841, 0.6671, 0.9721], ["Sb", "4e", 0.2614, 0.2509, 0.2378], ["B", "4e", 0.0572, 0.0059, 0.7694], ["B", "4e", 0.2348, 0.7198, 0.0294], ["B", "4e", 0.4708, 0.5321, 0.7335], ["S", "4e", 0.0791, 0.0193, 0.2396], ["S", "4e", 0.0936, 0.086, 0.7113], ["S", "4e", 0.1122, 0.2048, 0.0343], ["S", "4e", 0.1296, 0.7389, 0.3937], ["S", "4e", 0.1664, 0.5481, 0.3485], ["S", "4e", 0.2297, 0.6335, 0.0337], ["S", "4e", 0.2642, 0.1542, 0.421], ["S", "4e", 0.3349, 0.5571, 0.7316], ["S", "4e", 0.3439, 0.7394, 0.6633], ["S", "4e", 0.4109, 0.206, 0.1244], ["S", "4e", 0.4343, 0.4099, 0.3158], ["S", "4e", 0.4943, 0.5494, 0.2049]], "relaxed_in": "vdW-DF3-opt2", "starting_structure": "a measured one from the Crystallography Open Database", "before_relaxation": {"space_group": "P2_1/c", "cell": {"a": 12.925, "b": 21.139, "c": 8.419, "beta": 101.74}, "sites": [["Ba", "4e", 0.0126, 0.159, 0.3737], ["Ba", "4e", 0.1091, 0.6313, 0.6559], ["Ba", "4e", 0.2638, 0.0829, 0.0563], ["Ba", "4e", 0.2687, 0.0124, 0.5466], ["Ba", "4e", 0.3694, 0.6373, 0.403], ["Ba", "4e", 0.4865, 0.667, 0.9672], ["Sb", "4e", 0.2602, 0.2471, 0.2368], ["B", "4e", 0.0562, 0.0051, 0.7679], ["B", "4e", 0.2359, 0.7206, 0.0245], ["B", "4e", 0.4715, 0.5309, 0.734], ["S", "4e", 0.0785, 0.0196, 0.2357], ["S", "4e", 0.0914, 0.0843, 0.7092], ["S", "4e", 0.1116, 0.2049, 0.0375], ["S", "4e", 0.1332, 0.7378, 0.3924], ["S", "4e", 0.1647, 0.5492, 0.3426], ["S", "4e", 0.2311, 0.6351, 0.0287], ["S", "4e", 0.2633, 0.1532, 0.4149], ["S", "4e", 0.3364, 0.5559, 0.7263], ["S", "4e", 0.3461, 0.7396, 0.6566], ["S", "4e", 0.4083, 0.2063, 0.1268], ["S", "4e", 0.4335, 0.4127, 0.3144], ["S", "4e", 0.4939, 0.5497, 0.2012]]}}, "measured": ["The calculation began from the structure of COD 4342932 (Li et al., Inorganic Chemistry, 2015, doi:10.1021/acs.inorgchem.5b00189)."], "notes_on_the_results": {"notes": ["Relaxed Ba₆SbB₃S₁₂: space group P2_1/c, 88 atoms in the primitive cell, 24.98 Å³ per atom, 4.12 g/cm³", "Neighbours: Ba1 has 9 S at 3.07 to 3.62 Å. Ba2 has 9 S (8 at 3.16 to 3.35 and 1 at 3.76 Å) [1 more S at 4.39 Å]. Ba3 and Ba6 have 9 S at 3.13 to 3.48 Å. Ba4 has 8 S at 3.13 to 3.30 Å. Ba5 has 9 S (8 at 3.08 to 3.29 and 1 at 3.70 Å). Sb has 4 S (2 at 2.49, 1 at 2.54 and 1 at 3.31 Å) [SbS₃ trigonal pyramid; 2 more S at 3.52 to 3.54 Å]. B1, B2 and B3 have 3 S at 1.80 to 1.83 Å. S1, S2, S11 and S12 have 1 B at 1.82 to 1.83 Å and 4 Ba at 3.13 to 3.39 Å. S3 and S10 have 1 Sb at 2.49 Å and 4 Ba at 3.16 to 3.46 Å. S4, S5, S6 and S8 have 1 B at 1.80 to 1.82 Å and 5 Ba at 3.07 to 3.70 Å. S7 has 2 Sb at 2.54 and 3.31 Å and 4 Ba at 3.15 to 3.35 Å. S9 has 1 B at 1.82 Å and 5 Ba (4 at 3.08 to 3.28 and 1 at 3.76 Å). The shortest Ba–B distance is 3.45 Å and Ba–Sb 3.83 Å.", "Formation energy: −1.519 eV per atom, from bcc Ba (space group Im-3m), rhombohedral Sb (space group R-3m), α-rhombohedral B (space group R-3m) and orthorhombic S₈ (space group Fddd).", "Magnetism: no moments survive from a start with parallel spins.", "Band gap (vdW-DF3-opt2): 2.46 eV, indirect, from a point near k = (0.2, 0, −0.36) to a point near k = (0.13, 0, −0.12). At their nearest, the two edges' k-points lie 0.18 Å⁻¹ apart. The least direct gap is 2.47 eV, at a point near k = (0.14, 0, −0.16). Here k is in the reciprocal axes of the conventional cell."]}, "run_times": {"this_calculation": ["The learned potential PET-MAD, first guess at the structure, which DFT may not use (88 atoms): 20 s on 4 vCPUs (AMD EPYC).", "VASP, vdW-DF3-opt2 single point, 2 runs (88 atoms): 18 min (4 k-points, spin-polarised, light settings) and 33 min (12 k-points) on 32 vCPUs (AMD EPYC).", "The learned potential PET-OMat, finite-difference Hessian to precondition DFT's relaxation (88 atoms): 48 s on 4 vCPUs (AMD EPYC).", "VASP, vdW-DF3-opt2 relaxation (88 atoms, 4 k-points, 6 steps): 69 min on 32 vCPUs (AMD EPYC).", "VASP, vdW-DF3-opt2 single point with band energies (88 atoms, 6 k-points, bands at 111 k-points): 9.8 h on 32 vCPUs (AMD EPYC).", "Together these used 379 vCPU-hours."]}}